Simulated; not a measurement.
{"formula": "YHBrCl", "space_group": "P-6m2", "property": "effective masses", "method": {"name": "r²SCAN+rVV10 without spin–orbit coupling or phonons, as the bare bands' conductivity masses, averaged over each edge's carriers at 300 K", "program": "The DFT code and BoltzTraP2 26.3.1", "known_error": "In our tests against HSE06 with spin–orbit coupling, r²SCAN's mean masses were 8% off for the electrons of 12 semiconductors and 13% off for the holes of nine, which were mostly too light."}, "notes": ["A carrier's mass is the harmonic mean over directions.", "The distance to the next band is the least at one k-point, among the states within 0.1 eV of the edge.", "Coordinates of k are in the reciprocal axes of the conventional cell.", "The remaining notes are on the crystal's structure and ground state.", "The gap of a halide in r²SCAN+rVV10 is typically 25 to 35% too narrow, by our tests."], "values": {"electron_mass_mₑ": 2.0, "electron_masses_by_direction_mₑ": {"in the ab plane": 2.1, "along c": 1.9}, "electron_density_of_states_mass_mₑ": 5.4, "effective_density_of_conduction_states_at_300_K_per_cm3": 3.1e+20, "conduction_bottom_at": "Γ", "distance_to_the_next_conduction_band_eV": 0.02, "hole_mass_mₑ": 2.6, "hole_masses_by_direction_mₑ": {"in the ab plane": 2.1, "along c": 5.8}, "hole_density_of_states_mass_mₑ": 4.8, "effective_density_of_valence_states_at_300_K_per_cm3": 2.6e+20, "valence_top_at": "near k = (0.06, 0, 0)", "distance_to_the_next_valence_band_eV": 0.4}, "structure": {"cell": {"a": 3.773, "c": 13.477}, "sites": [["Y", "1a", 0, 0, 0], ["Y", "1b", 0, 0, 0.5], ["H", "1c", "1/3", "2/3", 0], ["H", "1f", "2/3", "1/3", 0.5], ["Br", "2h", "1/3", "2/3", 0.3573], ["Cl", "2i", "2/3", "1/3", 0.1289]], "relaxed_in": "r²SCAN+rVV10", "starting_structure": "a calculated one from the Open Quantum Materials Database"}, "ground_state": {"method": "r²SCAN+rVV10", "program": "dft", "energy_above_hull_meV_per_atom": 3, "magnetic_order": "none"}, "run_times": {"this_property": ["r²SCAN+rVV10 single point with band energies, 4 runs (8 atoms, 72 k-points): from 8 s (bands at 1 k-point) to 14 s (bands at 101 k-points) on 4 vCPUs (Intel Xeon), summing to 43 s.", "r²SCAN+rVV10 single point with band energies, 3 runs (8 atoms, 72 k-points): from 9 s (bands at 205 k-points) to 13 s (bands at 320 k-points) on 16 vCPUs (Intel Xeon), summing to 32 s.", "BoltzTraP2, band interpolation and Boltzmann transport (8 atoms, 8 bands, 319 irreducible k-points): 17 s on 4 vCPUs (Intel Xeon).", "Together these used 13 vCPU-minutes."]}}